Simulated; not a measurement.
{"material": "amorphous Hf₀.₉In₀.₁O₁.₉₅ on GaN", "family": "amorphous insulators on GaN and silicon carbide", "design": {"channel": "GaN", "host": "Hf", "guest": "In", "share": 0.1, "nitrogen": 0}, "what": "one cell of amorphous Hf₀.₉In₀.₁O₁.₉₅", "formula": "Hf32In4O70", "method": "Quenched from the melt with the learned potential PET-MAD, which also gave the vibrations, and relaxed with its cell in r²SCAN (our DFT code). The gap with vibrations is from one snapshot, so its difference from the gap at rest is noisy. A gap is at Γ. It passes over one filled level for every 20 anions, and up to as many empty ones that are spread over fewer than ten atoms. The optical permittivity is from r²SCAN in VASP.", "check_against_measurements": {"summary": "Barriers for holes were compared with 18 photoemission values from three groups, mostly of simple oxides on GaN. A change of insulator within one group's values was 0.63 eV off, against 1.03 eV for predicting no change, but among the metal oxides alone it was hardly better than predicting no change. Barriers for electrons failed the same check (1.6 eV off, no better than no change), and oxynitrides, the interface's own dipole and the other properties are unchecked.", "properties": {"barrier for holes": {"bar": "missed, with an error in a change of 0.63 eV, where 0.5 was allowed and predicting no change gives 1.03", "least_change_taken_as_resolved": "0.65 eV"}}, "failed": {"barrier for electrons": "an error in a change of 1.63 eV, against a bar of 0.50 and 1.60 for predicting no change"}}, "known_limit": "Against 12 measured cases on GaN and SiC, ten of this method's conduction edges were within about 0.8 eV, as often high as low. MgO's was about 3 eV too low, and that of an oxide of Al and Ti 1.5 eV too high. So a change in the barrier for electrons between insulators was no better than predicting none.", "caveats": ["By our own rule, a cell is partly crystallised if its cations' strongest Bragg peak is over half a perfect crystal's. Glassy ones have 0.15 to 0.4 of it, and some lie between.", "The hybrid's gaps of these glasses can miss those of real films by about 2 eV either way. Silica's is 9.9 eV against a measured 8.9 (Afanas'ev and Stesmans, 2000), and MgO's barriers on GaN are 2.3 eV for holes and 0.1 for electrons, against a measured 1.2 and 2.8 (Supardan and colleagues, 2019)."], "quench_ps": 13.8, "partly_crystallised": false, "density_g_cm3": 8.907, "optical_permittivity_zz": 4.192, "gap_ev": {"r2scan": 4.107, "hse06": 5.179, "dielectric_dependent_pbe0": 5.821, "dielectric_dependent_pbe0_with_vibrations": 5.564}, "cations": {"Hf": {"anions_around": 6.594, "median_bond_angstrom": 2.124}, "In": {"anions_around": 5.75, "median_bond_angstrom": 2.19}}, "largest_force_left_ev_angstrom": 0.03, "structure_from_learned_potential": {"lattice_angstrom": [[11.183, 0.0, 0.0], [0.0, 11.183, 0.0], [0.0, 0.0, 11.183]], "sites_fractional": [["Hf", 0.8667, 0.2839, 0.7471], ["Hf", 0.1019, 0.7049, 0.9891], ["Hf", 0.1124, 0.4113, 0.8185], ["O", 0.9349, 0.9978, 0.7398], ["O", 0.3027, 0.983, 0.1905], ["In", 0.3617, 0.3356, 0.938], ["O", 0.6674, 0.9725, 0.7298], ["Hf", 0.265, 0.1036, 0.4338], ["O", 0.3399, 0.7117, 0.2753], ["O", 0.9074, 0.2685, 0.3296], ["O", 0.9948, 0.866, 0.9572], ["O", 0.5854, 0.1242, 0.9976], ["O", 0.0172, 0.8689, 0.2422], ["In", 0.6335, 0.456, 0.5754], ["O", 0.4422, 0.0563, 0.4305], ["O", 0.7958, 0.7952, 0.1579], ["O", 0.063, 0.1164, 0.0756], ["O", 0.8888, 0.5167, 0.3674], ["O", 0.9296, 0.4438, 0.8453], ["Hf", 0.4019, 0.359, 0.2459], ["O", 0.8508, 0.8342, 0.5909], ["Hf", 0.3116, 0.8737, 0.8496], ["O", 0.5417, 0.9279, 0.1998], ["O", 0.7912, 0.5451, 0.1816], ["O", 0.6194, 0.6141, 0.7465], ["In", 0.4598, 0.0896, 0.1422], ["Hf", 0.7852, 0.3885, 0.2907], ["Hf", 0.3956, 0.8248, 0.1359], ["O", 0.9288, 0.6483, 0.0318], ["Hf", 0.1999, 0.587, 0.313], ["Hf", 0.4967, 0.9906, 0.6031], ["O", 0.2272, 0.6214, 0.5007], ["O", 0.8476, 0.7356, 0.8155], ["O", 0.5533, 0.8202, 0.5805], ["O", 0.135, 0.4387, 0.4177], ["O", 0.6951, 0.9417, 0.4518], ["Hf", 0.5948, 0.9633, 0.8948], ["O", 0.6431, 0.7969, 0.9402], ["O", 0.9973, 0.6249, 0.6702], ["Hf", 0.8513, 0.469, 0.0332], ["Hf", 0.9789, 0.8259, 0.7282], ["O", 0.0481, 0.2353, 0.7735], ["O", 0.4746, 0.4681, 0.9514], ["O", 0.104, 0.6446, 0.1671], ["Hf", 0.7044, 0.7437, 0.4961], ["Hf", 0.1916, 0.6623, 0.6716], ["O", 0.4328, 0.9339, 0.9892], ["Hf", 0.9205, 0.6717, 0.2384], ["O", 0.1429, 0.7825, 0.8121], ["O", 0.1755, 0.3341, 0.9688], ["Hf", 0.2053, 0.151, 0.717], ["O", 0.1618, 0.9638, 0.3921], ["O", 0.7825, 0.5905, 0.5736], ["O", 0.4338, 0.7212, 0.8544], ["O", 0.5052, 0.68, 0.1144], ["Hf", 0.8051, 0.5721, 0.7558], ["Hf", 0.002, 0.5219, 0.5112], ["O", 0.192, 0.0246, 0.8419], ["O", 0.4726, 0.3591, 0.5627], ["O", 0.8439, 0.7805, 0.3722], ["O", 0.8531, 0.1997, 0.908], ["O", 0.7585, 0.3253, 0.1125], ["O", 0.3535, 0.2432, 0.1015], ["Hf", 0.5309, 0.2248, 0.4491], ["O", 0.447, 0.9816, 0.778], ["Hf", 0.0076, 0.862, 0.4343], ["Hf", 0.8203, 0.8072, 0.984], ["O", 0.5533, 0.6089, 0.4979], ["O", 0.7318, 0.3962, 0.7229], ["O", 0.3185, 0.0645, 0.6087], ["O", 0.5267, 0.2192, 0.2648], ["O", 0.1401, 0.1877, 0.5442], ["Hf", 0.1273, 0.0041, 0.2091], ["O", 0.2903, 0.2952, 0.7704], ["Hf", 0.5569, 0.6217, 0.9454], ["Hf", 0.1278, 0.294, 0.1384], ["O", 0.9348, 0.0294, 0.4673], ["Hf", 0.9693, 0.21, 0.4803], ["O", 0.3678, 0.5026, 0.3711], ["Hf", 0.7075, 0.9076, 0.2719], ["O", 0.2382, 0.4294, 0.1974], ["O", 0.764, 0.0636, 0.2065], ["O", 0.5452, 0.4643, 0.234], ["Hf", 0.5008, 0.6201, 0.3046], ["O", 0.2529, 0.7989, 0.0214], ["O", 0.7761, 0.9847, 0.9675], ["Hf", 0.3007, 0.4409, 0.532], ["O", 0.0452, 0.6739, 0.3851], ["O", 0.6748, 0.3445, 0.4255], ["O", 0.3566, 0.5524, 0.6702], ["O", 0.3241, 0.7972, 0.676], ["O", 0.155, 0.4603, 0.6508], ["O", 0.9897, 0.3944, 0.12], ["O", 0.8374, 0.1795, 0.6067], ["Hf", 0.7516, 0.1511, 0.0562], ["O", 0.6255, 0.7436, 0.3318], ["O", 0.7284, 0.5525, 0.9307], ["Hf", 0.7848, 0.0083, 0.5983], ["O", 0.0934, 0.8169, 0.5872], ["O", 0.6088, 0.1273, 0.5763], ["O", 0.1575, 0.5716, 0.8802], ["In", 1.0, 0.058, 0.9079], ["O", 0.1522, 0.1707, 0.2851], ["O", 0.943, 0.3673, 0.5827], ["Hf", 0.4719, 0.686, 0.6737], ["O", 0.3448, 0.2746, 0.4045]]}, "structure_after_r2scan": {"lattice_angstrom": [[11.021, 0.076, 0.205], [0.076, 11.072, 0.133], [0.205, 0.133, 11.145]], "sites_fractional": [["Hf", 0.8838, 0.2799, 0.7374], ["Hf", 0.0954, 0.7015, 0.9808], ["Hf", 0.118, 0.3973, 0.8577], ["O", 0.9297, 0.0112, 0.7283], ["O", 0.3026, 0.9886, 0.2027], ["In", 0.4275, 0.2789, 0.9498], ["O", 0.6666, 0.9935, 0.7228], ["Hf", 0.2729, 0.108, 0.4283], ["O", 0.3202, 0.7186, 0.2847], ["O", 0.8861, 0.2946, 0.3263], ["O", 0.9734, 0.875, 0.941], ["O", 0.5663, 0.1396, 0.002], ["O", 0.0175, 0.8718, 0.2409], ["In", 0.6155, 0.4511, 0.6034], ["O", 0.4561, 0.066, 0.3987], ["O", 0.789, 0.7924, 0.1537], ["O", 0.0807, 0.1179, 0.0719], ["O", 0.8469, 0.5482, 0.3755], ["O", 0.9286, 0.4399, 0.8382], ["Hf", 0.4203, 0.3871, 0.2185], ["O", 0.8569, 0.848, 0.5795], ["Hf", 0.3023, 0.8729, 0.8472], ["O", 0.5415, 0.9216, 0.1898], ["O", 0.8208, 0.541, 0.1703], ["O", 0.598, 0.581, 0.7589], ["In", 0.4712, 0.0945, 0.1952], ["Hf", 0.7537, 0.409, 0.2885], ["Hf", 0.381, 0.8304, 0.1346], ["O", 0.9244, 0.6484, 0.9951], ["Hf", 0.184, 0.5746, 0.3091], ["Hf", 0.5174, 0.9911, 0.5952], ["O", 0.1662, 0.566, 0.5213], ["O", 0.8187, 0.7481, 0.7987], ["O", 0.5638, 0.812, 0.5999], ["O", 0.0887, 0.4248, 0.3865], ["O", 0.6821, 0.9479, 0.458], ["Hf", 0.5801, 0.9671, 0.8906], ["O", 0.6215, 0.7908, 0.9345], ["O", 0.9883, 0.6199, 0.6813], ["Hf", 0.8602, 0.4582, 0.0219], ["Hf", 0.9667, 0.8356, 0.7288], ["O", 0.0624, 0.2273, 0.7916], ["O", 0.4751, 0.4402, 0.0289], ["O", 0.0862, 0.6353, 0.1628], ["Hf", 0.7058, 0.7447, 0.5005], ["Hf", 0.1822, 0.6617, 0.6755], ["O", 0.4184, 0.9313, 0.9811], ["Hf", 0.9139, 0.6808, 0.242], ["O", 0.1313, 0.7862, 0.8126], ["O", 0.2336, 0.3047, 0.9564], ["Hf", 0.2494, 0.1738, 0.7228], ["O", 0.1638, 0.9685, 0.3981], ["O", 0.7818, 0.5947, 0.587], ["O", 0.4108, 0.6942, 0.8645], ["O", 0.489, 0.6781, 0.1228], ["Hf", 0.8052, 0.5698, 0.7658], ["Hf", 0.9728, 0.5394, 0.51], ["O", 0.1984, 0.0269, 0.8274], ["O", 0.4537, 0.3535, 0.5684], ["O", 0.8377, 0.7998, 0.3687], ["O", 0.853, 0.1948, 0.9072], ["O", 0.7631, 0.3278, 0.109], ["O", 0.3527, 0.2334, 0.1337], ["Hf", 0.5327, 0.2419, 0.443], ["O", 0.45, 0.9486, 0.7635], ["Hf", 0.0065, 0.8707, 0.4372], ["Hf", 0.8017, 0.8039, 0.9751], ["O", 0.5492, 0.6084, 0.5078], ["O", 0.7381, 0.3882, 0.7288], ["O", 0.3391, 0.0706, 0.5947], ["O", 0.5585, 0.2542, 0.2558], ["O", 0.1739, 0.2227, 0.5389], ["Hf", 0.1234, 0.0092, 0.2149], ["O", 0.4057, 0.1992, 0.7938], ["Hf", 0.5416, 0.6111, 0.9594], ["Hf", 0.1585, 0.2874, 0.1277], ["O", 0.9417, 0.0467, 0.4492], ["Hf", 0.9935, 0.2426, 0.4502], ["O", 0.3534, 0.5044, 0.3705], ["Hf", 0.7054, 0.9093, 0.2734], ["O", 0.2422, 0.4388, 0.1857], ["O", 0.7579, 0.0671, 0.2026], ["O", 0.569, 0.4895, 0.2598], ["Hf", 0.4866, 0.6345, 0.3275], ["O", 0.2326, 0.8091, 0.0287], ["O", 0.7484, 0.9824, 0.9695], ["Hf", 0.2799, 0.408, 0.5314], ["O", 0.0372, 0.6799, 0.3846], ["O", 0.67, 0.3615, 0.4467], ["O", 0.3412, 0.5572, 0.6431], ["O", 0.3148, 0.7902, 0.6751], ["O", 0.226, 0.3668, 0.7089], ["O", 0.0321, 0.3867, 0.0416], ["O", 0.8544, 0.1997, 0.5851], ["Hf", 0.7406, 0.1544, 0.05], ["O", 0.616, 0.7535, 0.3433], ["O", 0.7209, 0.5504, 0.9409], ["Hf", 0.7937, 0.0309, 0.5846], ["O", 0.0909, 0.8122, 0.5871], ["O", 0.6174, 0.1397, 0.5613], ["O", 0.161, 0.5719, 0.865], ["In", 0.0135, 0.065, 0.9001], ["O", 0.1313, 0.1804, 0.2947], ["O", 0.9729, 0.3771, 0.5907], ["Hf", 0.4622, 0.678, 0.6805], ["O", 0.3506, 0.2799, 0.3825]]}, "run_times": ["r²SCAN and HSE06 on the channel's crystal in our DFT code (4 atoms): 11 s on 16 vCPUs (Intel Xeon).", "melt, quench and vibrations of the glass with PET-MAD, 6 runs (106 atoms): 1,585 to 1,782 s each on 4 vCPUs (AMD EPYC, Intel Xeon).", "r²SCAN relaxation of the glass in our DFT code, 6 runs (106 atoms): 212 to 595 s each on 16 vCPUs (AMD EPYC).", "levels of the glass in our DFT code, once with HSE06 and twice with dielectric-dependent PBE0, 6 runs (106 atoms): 540 to 1,050 s each on 16 vCPUs (AMD EPYC).", "melt and quench of the insulator on the channel with PET-MAD, 10 runs (283 atoms): 709 to 3,453 s each on 16 vCPUs (AMD EPYC, Intel Xeon).", "r²SCAN relaxation of the stack in our DFT code, 10 runs (373 atoms): 553 to 808 s each on 16 vCPUs (AMD EPYC, Intel Xeon)."]}